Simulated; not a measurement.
{"formula": "CrOF", "space_group": "Cmcm", "property": "orbital make-up of the electronic states", "method": {"name": "r²SCAN+U+rVV10 (U = 1 eV on Cr), with Löwdin's projections of the states", "program": "our DFT code", "known_error": "In our tests on eleven compounds of Cr to Ni, VASP's U, which acts on other orbitals than our DFT code's, gave the d states 1 to 9 points more of the valence edge, in one made the lowest empty state another band's, and moved the d states' centre up by up to 0.4 eV and the anion's p down by up to 0.6 in the five where those were compared, while another choice of orbitals often changes a share by 10 to 60% of itself."}, "notes": ["Our DFT code projects the states on free atoms' orbitals, made orthogonal by Löwdin's method, and our own script averages over energy, so counts and shares are approximate.", "A shell's centre is the mean energy of the middle 80% of its filled states, over all its element's atoms, and its marks are the means around their 10% and 90% points. Its count includes its share of the bonds, so a formally empty shell has one too.", "What a shell has below the lowest energy that is counted, as in the 2s bands of N, O and F, is left out, so its count can be short.", "Energies are from the valence-band top, and states are counted down to −12 eV. A shell may have gaps between its marks, so its centre is a mean and needn't be a level. Weight in a distant band can pull a mark far out, and the centre too.", "The U lowers the filled states of the shell that it acts on and raises the empty ones, so these figures depend on its size.", "The shares of the highest filled and the lowest empty state are means over any states that are degenerate with them. Those within 0.3 eV can differ, since a flatter band nearby can outweigh that state.", "The rest of the states lies in shells that aren't named, such as most elements' outer s, or in no orbital, as between the atoms. Most metals' empty p shells aren't projected on, so their neighbours' counts and shares take in part of that weight.", "The remaining notes are on the crystal's structure and ground state.", "In our tests on oxides, the gap in r²SCAN with a U missed measured ones by 0.5 eV on average, and was about as often too wide as too narrow.", "r²SCAN+U+rVV10 can choose the wrong magnetic order, or give one to a crystal that really has none."], "caution": "The crystal's structure or ground state is in some doubt; see the notes after the results.", "values": {"filled_shells": {"Cr 3d": {"electrons_per_atom": 4.0, "centre_eV": -2.62, "lower_mark_eV": -6.0, "upper_mark_eV": -0.6}, "O 2p": {"electrons_per_atom": 5.0, "centre_eV": -4.07, "lower_mark_eV": -6.2, "upper_mark_eV": -1.9}, "F 2p": {"electrons_per_atom": 5.6, "centre_eV": -4.74, "lower_mark_eV": -5.9, "upper_mark_eV": -2.9}}, "shares_within_0.3_eV_of_the_valence_band_top_percent": {"Cr 3d": 62, "O 2p": 23, "F 2p": 11, "the rest": 4}, "shares_within_0.3_eV_of_the_conduction_band_bottom_percent": {"Cr 3d": 77, "O 2p": 5, "F 2p": 3, "the rest": 15}, "shares_of_the_highest_filled_state_percent": {"Cr 3d": 59, "O 2p": 26, "F 2p": 12, "the rest": 3}, "shares_of_the_lowest_empty_state_percent": {"Cr 3d": 78, "F 2p": 3, "the rest": 19}, "other_spins_edge_below_the_valence_band_top_eV": 2.07, "other_spins_edge_above_the_conduction_band_bottom_eV": 0.92, "top_and_bottom_have_opposite_spins": false}, "structure": {"cell": {"a": 3.878, "b": 13.027, "c": 2.985}, "sites": [["Cr", "4c", 0, 0.1842, 0.25], ["O", "4c", 0, 0.7143, 0.25], ["F", "4c", 0, 0.9103, 0.25]], "relaxed_in": "r²SCAN+U+rVV10 (U = 1 eV on Cr)", "starting_structure": "a calculated one from the Alexandria database"}, "ground_state": {"method": "r²SCAN+U+rVV10", "program": "our DFT code", "energy_above_hull_meV_per_atom": 72, "magnetic_order": "ferromagnetic", "kind_of_order_is_decided_in_this_method": false}, "notes_on_the_results": {"notes": ["The remaining notes are on the crystal's structure and ground state.", "Another structure of this formula, one from the Materials Project in space group Pmmn, lies 29 meV per atom below the crystal.", "The magnetic order is undecided, since the lowest states are too close to rank with confidence."]}, "run_times": {"this_property": ["Our DFT code, r²SCAN+U+rVV10 single point with density of states (6 atoms, 441 k-points, 4,275-point k-mesh for the density of states, spin-polarised): 26 s on 16 vCPUs (AMD EPYC)."]}}